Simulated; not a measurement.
{"formula": "Sr8Pd5Pt", "space_group": "I-4", "property": "relaxed structure and formation energy", "method": {"name": "r²SCAN", "program": "our DFT code", "known_error": "On alloys and other crystals with few anions or none in our tests, it missed measured formation enthalpies by 0.05 eV per atom and volumes by 1.5% on average. Its competing phases and elements may have used any of our builds. Put on one zero, their energies agreed within 0.13 meV per atom in nine of ten, but about one magnetic run in fifty ended in another state."}, "notes": ["A learned potential took the relaxation's first steps, and DFT finished it. No distortion of lower symmetry was looked for, except any that an order of spins or orbitals brings, so the crystal may be unstable against one.", "The values with spin–orbit coupling rest on a further run, with no atom moved. All the others leave it out. In our tests on six compounds, our DFT code and VASP differed by 0.01 eV per atom on average in the coupling's effect on the formation energy.", "The hull is built from a list of measured and predicted phases of these elements, in the same method. Most of those were relaxed by a learned potential and then loosely by DFT, which in a few left the potential's cell as it was.", "In our tests the cohesive energies of 22 transition metals missed by 0.4 eV per atom on average, and a compound carries its elements' errors in proportion.", "The states at the Fermi level are averaged over about 0.1 eV.", "A label such as Sr1 counts that element's sites, in the structure's order.", "The formation energy is relative to fcc Sr (ferromagnetic in r²SCAN, unlike the real metal; the moments lower that metal by about 8 meV per Sr atom), fcc Pd (ferromagnetic in r²SCAN, unlike the real metal; the moments lower that metal by about 10 meV per Pd atom) and fcc Pt.", "Our list of phases has no other structure of this formula, so none was compared."], "values": {"formation_energy_eV_per_atom": -0.557, "energy_above_hull_meV_per_atom": 48, "cohesive_energy_eV_per_atom": 3.45, "band_gap_eV": 0.0, "states_at_fermi_level_per_eV_per_atom": 0.38, "unenhanced_sommerfeld_coefficient_mJ_per_K2_per_mol_of_atoms": 0.89, "density_g_per_cm3": 5.82, "volume_Å3_per_atom": 29.13, "magnetic_order": "none", "formation_energy_with_spin_orbit_eV_per_atom": -0.541, "band_gap_with_spin_orbit_eV": 0.0, "states_at_fermi_level_with_spin_orbit_per_eV_per_atom": 0.38, "dimensions_of_bonding": 3, "is_polar": false, "nearest_neighbours_Å": {"Sr–Pt": 3.05, "Sr–Pd": 3.06}, "neighbours": {"Sr1": "5 Pd at 3.06 to 3.45 Å, 1 Pt at 3.38 Å and 3 Sr (2 at 3.63 and 1 at 3.69 Å)", "Sr2": "1 Pt at 3.05 Å, 5 Pd (2 at 3.06, 2 at 3.42 and 1 at 3.44 Å) and 3 Sr (1 at 3.63, 1 at 3.69 and 1 at 3.70 Å)", "Pd1": "8 Sr (4 at 3.06 and 4 at 3.44 Å)", "Pd2": "8 Sr at 3.06 to 3.45 Å", "Pt": "8 Sr (4 at 3.05 and 4 at 3.38 Å)"}, "lowest_mixture_of_other_formulas": [{"formula": "Sr3Pd2", "space_group": "R-3", "share_of_atoms": 0.536, "formation_energy_eV_per_atom": -0.538, "structure_is_by_analogy": true}, {"formula": "SrPd", "space_group": "Cmcm", "share_of_atoms": 0.286, "formation_energy_eV_per_atom": -0.606, "structure_is_from": "the Materials Project"}, {"formula": "Sr3Pt2", "space_group": "R-3", "share_of_atoms": 0.179, "formation_energy_eV_per_atom": -0.808, "structure_is_from": "the Materials Project"}], "energy_above_that_mixture_meV_per_atom": 48}, "structure": {"cell": {"a": 9.351, "c": 9.328}, "sites": [["Sr", "8g", 0.0631, 0.3164, 0.9441], ["Sr", "8g", 0.0657, 0.1866, 0.3109], ["Pd", "2a", 0, 0, 0], ["Pd", "8g", 0.1232, 0.2499, 0.628], ["Pt", "2c", 0, 0.5, 0.25]], "relaxed_in": "r²SCAN", "before_relaxation": {"source": "a calculated one from the Alexandria database", "space_group": "I-4", "cell": {"a": 9.413, "c": 9.4}, "sites": [["Sr", "8g", 0.0641, 0.3167, 0.9442], ["Sr", "8g", 0.0653, 0.1866, 0.3103], ["Pd", "2a", 0, 0, 0], ["Pd", "8g", 0.1232, 0.2503, 0.6276], ["Pt", "2c", 0, 0.5, 0.25]]}}, "notes_on_the_results": {"notes": ["No lower state came from starting with parallel spins."]}, "run_times": {"relaxation_and_ground_state": ["The learned potential PET-MAD, first guess at the structure, which DFT may not use (14 atoms): 11 s on 4 vCPUs (AMD EPYC).", "Our DFT code, r²SCAN single point, 2 runs (14 atoms): 16 s (96 k-points, light settings) and 20 s (3×3×3 k-mesh, spin-polarised) on 4 vCPUs (AMD EPYC).", "Our DFT code, r²SCAN single point, 3 runs (14 atoms): from 11 s (96 k-points, spin-polarised, light settings) to 14 s (6×6×6 k-mesh) on 16 vCPUs (AMD EPYC), summing to 36 s.", "Our DFT code, r²SCAN relaxation (14 atoms, 96 k-points, 4 steps): 17 s on 16 vCPUs (AMD EPYC).", "Our DFT code, r²SCAN single point with band energies (14 atoms, 108 k-points, bands at 89 k-points): 34 s on 16 vCPUs (AMD EPYC).", "Our DFT code, r²SCAN single point with density of states (14 atoms, 45 k-points, 360-point k-mesh for the density of states): 12 s on 16 vCPUs (AMD EPYC).", "Our DFT code, r²SCAN+SOC single point with density of states (14 atoms, 45 k-points, 360-point k-mesh for the density of states): 61 s on 16 vCPUs (AMD EPYC).", "Together these used 46 vCPU-minutes."]}}